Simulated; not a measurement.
{"formula": "Cu2HgGeTe2Se2", "space_group": "C2", "property": "point defect", "of": {"defect": "Se vacancy"}, "method": {"name": "r²SCAN+rVV10 supercell at one k-point, searched from several starting structures in PBEsol, corrected for its size, and set against HSE06's band edges", "program": "VASP 6.6.1, with our DFT code for the band edges and the permittivity, and pydefect 0.10.1 for the correction", "known_error": "Seven anion vacancies' levels were 0.6 eV from measured ones on average; formation energies were 0.5 eV off for Schottky and Frenkel pairs, nearly all in halides, and a like calculation of neutral oxygen vacancies was 0.8 eV off; those tests had no host whose gap r²SCAN closes."}, "notes": ["The remaining notes are on the crystal's structure and ground state.", "r²SCAN+rVV10 puts Cu's and Ag's filled d levels too high, so such a compound's gap is typically 0.6 to 1.1 eV too narrow, and can close."], "caution": "Some of these results are doubtful; see the notes after them.", "structure": {"cell": {"a": 12.838, "b": 5.965, "c": 5.95, "beta": 116.75}, "sites": [["Cu", "4c", 0.2498, 0, 0.2773], ["Hg", "2a", 0, 0.5035, 0], ["Ge", "2b", 0, 0.0315, 0.5], ["Te", "4c", 0.1416, 0.7773, 0.8699], ["Se", "4c", 0.134, 0.2424, 0.3976]], "relaxed_in": "r²SCAN+rVV10", "starting_structure": "a calculated one from the Open Quantum Materials Database"}, "values": {"host_band_gap_eV": 0.42, "stable_charges": [0], "transition_levels": [], "formation_energy_with_fermi_level_at_valence_band_top_eV": {"0": 1.13, "-1": 1.97, "-2": 2.29}, "formation_energy_with_fermi_level_in_mid_gap_eV": 1.13, "growth_for_these_energies": {"favours_the_defect": "most", "chemical_potentials_from_elements_at_0_K_eV": {"Se": -0.51}, "in_equilibrium_with": ["the phases into which the crystal would decompose, in its place", "elemental Ge", "solid GeTe from Alexandria", "solid Cu₅Ge₂Se₇ (structure by analogy)", "solid Cu₃GeTe₄ (structure by analogy)"]}, "opposite_growth": {"chemical_potentials_from_elements_at_0_K_eV": {"Se": -0.48}, "in_equilibrium_with": ["the phases into which the crystal would decompose, in its place", "solid GeTe from Alexandria", "solid HgTe from the Materials Project", "solid Cu₅Ge₂Se₇ (structure by analogy)", "solid Cu₃GeTe₄ (structure by analogy)", "solid Hg₂GeTe₄ (structure by analogy)"], "adds_to_formation_energy_eV": 0.02}}, "ground_state": {"method": "r²SCAN+rVV10", "program": "our DFT code", "energy_above_hull_meV_per_atom": 20, "magnetic_order": "none"}, "notes_on_the_results": {"notes": ["Charges from +2 to −2 were calculated, in a supercell of 48 atoms whose images lie 11.1 Å apart. There, at one mean-value k-point, away from Γ, VASP relaxed 13 defect structures with PBEsol, and then, with r²SCAN+rVV10, the best at each charge that the defect held. A relaxation stops, often at its first step in the second functional, once it is predicted to gain under 4 meV more in the first or 8 meV in the second, and that gain is counted. One that runs out of steps may have up to 50 meV left. The size correction (after Kumagai and Oba) uses a static permittivity of 16.2 to 19.0 by axis, from our DFT code's perturbation theory with r²SCAN. That functional gives this crystal next to no gap, so the permittivity is a rough one, from a coarse k-mesh that avoids the points of high symmetry.", "Aligned by the mean electrostatic potential, HSE06's valence-band top lies 0.41 eV below r²SCAN+rVV10's, and its conduction-band bottom 0.01 eV above r²SCAN+rVV10's, whose gap is 0.01 eV with the supercell's settings. Since its bands meet or nearly do, r²SCAN+rVV10's edges needn't be the same states as HSE06's, so whatever rests on them is rough. Spin–orbit coupling is left out, and may narrow that gap by up to a few tenths of an eV. Unless it is said below, a deep level stays put while those edges move, so its depth changes by that edge's shift.", "The defect is neutral at every Fermi level, with no level in the gap. No negative state was found to be stable in the gap (though the crossing (0/−2) lies only 0.16 eV inside the conduction band).", "At a charge of 0, one Hg atom nearby moves 1.1 Å towards the site, and then has 1 Ge at 2.77 Å, 1 Se at 3.08 Å and 2 Te at 3.10 Å.", "At a charge of −2 it or the atoms near it can rearrange, but the best such structure that was found misses being stable by 0.32 eV where it comes nearest: one Hg atom nearby moves 2.3 Å, into the empty site, and then has 2 Cu at 2.69 to 2.72 Å and 1 Ge at 2.91 Å.", "These energies put the crystal 20 meV per atom above its competing phases of other formulas, which is within the functional's error, so it is taken as level with them, which narrows the chemical potentials' range or fixes them.", "At a charge of −1, where it isn't stable, the last carriers may be the band's own, which only so small a cell holds near the defect. Only the nearest neighbours are listed, so longer bonds may be left out."]}, "run_times": {"this_property": ["Our DFT code, r²SCAN single point (8 atoms, 48 k-points): 11 s on 4 vCPUs (AMD EPYC).", "Our DFT code, r²SCAN single point (8 atoms, 432 k-points): 17 s on 16 vCPUs (AMD EPYC).", "Our DFT code, r²SCAN single point with band energies (8 atoms, 216 k-points, bands at 282 k-points): 35 s on 16 vCPUs (AMD EPYC).", "Our DFT code, r²SCAN single point with band energies, 3 runs (8 atoms): from 13 s (5×5×5 k-mesh, bands at 4 k-points) to 29 s (216 k-points, bands at 15 k-points) on 4 vCPUs (AMD EPYC), summing to 69 s.", "Our DFT code, HSE06 single point with band energies, 2 runs (8 atoms, 75 k-points): 2.3 min (bands at 2 k-points) and 2.4 min (bands at 5 k-points) on 16 vCPUs (AMD EPYC).", "Our DFT code, HSE06 single point (8 atoms, 75 k-points): 1.8 min on 16 vCPUs (AMD EPYC).", "Our DFT code, r²SCAN DFPT permittivity and Born charges with their ground state (8 atoms, 42 k-points): 3.1 min on 16 vCPUs (AMD EPYC).", "Our DFT code, r²SCAN DFPT Γ-point phonons with their ground state (8 atoms, 42 k-points): 14 min on 16 vCPUs (AMD EPYC).", "pydefect, finite-size charge corrections, 12 runs: 2 to 3 s each on 4 vCPUs, summing to 27 s.", "Its runs, timed or not, include those on the perfect crystal, and any on an element, but not those behind its hull of competing phases."]}}